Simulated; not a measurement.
{"formula": "Li15Nb16O48", "space_group": "R3", "property": "band gap", "method": {"name": "HSE06, without phonons or spin–orbit coupling", "program": "dft", "known_error": "In our tests HSE06 and r²SCAN disagreed on which magnets are half-metals, as on Co₂MnSi and Co₂FeSi, and we have no test of one spin's gap against measurement."}, "notes": ["HSE06 exaggerates a metal's splitting of the spins, and can make a half-metal of one that really has no such gap, or no moments.", "The calculation keeps the crystal's symmetry, so it could miss a gap that needs orbitals or charges to order, or atoms to pair.", "The remaining notes are on the crystal's structure and ground state.", "Without a U, r²SCAN can turn an insulating oxide or halide with moments into a metal.", "r²SCAN can give a metal moments that are too large, or that the real one lacks, and can choose the wrong order."], "caution": "The crystal's structure or ground state is in some doubt; see the notes after the results.", "structure": {"cell": {"a": 10.285, "c": 27.79}, "sites": [["Li", "3a", 0, 0, 0], ["Li", "3a", 0, 0, 0.2489], ["Li", "3a", 0, 0, 0.4978], ["Li", "9b", 0.0004, 0.4997, 0.248], ["Li", "9b", 0.0021, 0.5014, 0.7472], ["Li", "9b", 0.003, 0.5005, 0.9971], ["Li", "9b", 0.1654, 0.3316, 0.8311], ["Nb", "3a", 0, 0, 0.1393], ["Nb", "3a", 0, 0, 0.389], ["Nb", "3a", 0, 0, 0.6391], ["Nb", "3a", 0, 0, 0.8885], ["Nb", "9b", 0.0017, 0.5009, 0.6391], ["Nb", "9b", 0.0067, 0.5042, 0.3885], ["Nb", "9b", 0.1671, 0.334, 0.2224], ["Nb", "9b", 0.1656, 0.3324, 0.4723], ["O", "9b", 0.0033, 0.3152, 0.0234], ["O", "9b", 0.0043, 0.6893, 0.2736], ["O", "9b", 0.003, 0.6896, 0.7733], ["O", "9b", 0.005, 0.1898, 0.2742], ["O", "9b", 0.005, 0.3156, 0.5245], ["O", "9b", 0.0052, 0.8147, 0.0244], ["O", "9b", 0.0052, 0.8161, 0.5238], ["O", "9b", 0.0102, 0.2033, 0.775], ["O", "9b", 0.0151, 0.851, 0.6878], ["O", "9b", 0.0163, 0.1602, 0.4408], ["O", "9b", 0.0173, 0.1612, 0.9404], ["O", "9b", 0.0172, 0.8553, 0.1905], ["O", "9b", 0.1695, 0.0223, 0.1064], ["O", "9b", 0.1713, 0.0227, 0.6066], ["O", "9b", 0.1716, 0.1484, 0.3572], ["O", "9b", 0.172, 0.1489, 0.857]], "relaxed_in": "r²SCAN", "starting_structure": "a calculated one from the Materials Project"}, "values": {"band_gap_eV": 0.0, "gap_of_one_spin_eV": 5.05, "sizes_of_the_largest_moments_within_atomic_spheres_μB": {"O": 0.11}}, "ground_state": {"method": "r²SCAN", "program": "dft", "energy_above_hull_meV_per_atom": 24, "band_gap_eV": 0.0, "magnetic_order": "ferromagnetic"}, "notes_on_the_results": {"notes": ["It is a half-metal in HSE06: the majority spin has a gap of 5.05 eV, with the Fermi level about 0.3 eV above the gap's lower edge.", "In r²SCAN it is a half-metal too.", "The remaining notes are on the crystal's structure and ground state.", "The ground state's Fermi level lies less than 0.1 eV below a gap of about 3.9 eV, with 1 hole between them for every 79 atoms. A functional without exact exchange, or a high symmetry, can spread out a carrier that the real crystal traps."]}, "run_times": {"this_property": ["HSE06 single point with band energies (79 atoms, 9 k-points, bands at 3 k-points, spin-polarised): 15 min on 32 vCPUs (AMD EPYC).", "PBEsol+U single point (79 atoms, 4 k-points, spin-polarised): 19 s on 4 vCPUs (Intel Xeon 6975P-C).", "HSE06 single point (79 atoms, 9 k-points, spin-polarised): 11 min on 32 vCPUs (AMD EPYC).", "Together these used 14 vCPU-hours."]}}